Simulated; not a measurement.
{"formula": "AgZnF3", "space_group": "R-3", "property": "refractive index and optical absorption", "method": {"name": "r²SCAN by independent particles, moved to HSE06's gap, without excitons, local fields, phonons or spin–orbit coupling", "program": "dft", "known_error": "In our tests on 54 crystals with direct gaps over 1.2 eV, it missed the refractive index measured below the gap by 3% on average, while Abbe numbers were about a quarter too high, and absorption near the edge was often only half the measured."}, "notes": ["The onsets share the error of HSE06's gap. In our tests on 80 compounds of Cu or Ag, HSE06 missed the measured gap by 0.35 eV on average, and was usually too narrow.", "The remaining notes are on the crystal's structure and ground state.", "r²SCAN puts Cu's and Ag's filled d levels too high, so such a compound's gap is typically 1 to 2 eV too narrow, and can close."], "caution": "Some of these results are doubtful; see the notes after them.", "values": {"refractive_index_at_long_wavelengths": 1.6, "electronic_permittivity": 2.56, "refractive_index_at_589_nm": 1.62, "birefringence_at_long_wavelengths": 0.004, "birefringence_at_589_nm": 0.003, "abbe_number": 45, "onset_of_direct_absorption_at_1_per_μm_eV": 4.12, "onset_above_band_gap_eV": 0.75, "onset_of_direct_absorption_at_10_per_μm_eV": 6.39, "direct_absorption_at_589_nm_per_μm": 0, "efficiency_of_an_ideal_solar_cell_0.5_μm_thick_by_direct_absorption_percent": 0.2}, "structure": {"cell": {"a": 5.384, "c": 16.433}, "sites": [["Ag", "6c", 0, 0, 0.1438], ["Zn", "6c", 0, 0, 0.3402], ["F", "18f", 0.01, 0.3873, 0.9305]], "relaxed_in": "r²SCAN", "starting_structure": "a calculated one from the Alexandria database"}, "ground_state": {"method": "r²SCAN", "program": "dft", "energy_above_hull_meV_per_atom": 27, "magnetic_order": "none"}, "notes_on_the_results": {"notes": ["Every transition is moved up by 1.55 eV, which makes the least direct gap 3.36 eV, as in HSE06. That is also its band gap.", "The transition across r²SCAN's least direct gap, at Γ, is weak: its Kane energy 2|p|²/m is 0.01 eV, as a mean over polarisations (0.02 across c and 0.00 along c). That is summed over the 2 transitions within about 0.03 eV of the lowest. The first transition at that point whose mean Kane energy is 1 eV or more lies 3.02 eV higher.", "Direct absorption that is under 1 per μm, but can still matter in a thick piece, begins at the least direct gap of 3.36 eV.", "Some polarisation reaches 1 per μm at 4.04 eV, and at 4.20 eV all of them do, a spread of 0.16 eV. By axis, it is first reached at 4.20 eV across c and 4.04 eV along c.", "Spin–orbit coupling, which is left out, narrows the band gap by 0.07 eV, and may move the onsets by as much.", "The remaining notes are on the crystal's structure and ground state.", "The crystal lies 27 meV per atom above another structure of this formula, one built by analogy in space group R-3c."]}, "run_times": {"this_property": ["HSE06 single point with band energies (10 atoms, 81 k-points, bands at 3 k-points): 17 s on 16 vCPUs (AMD EPYC).", "r²SCAN single point with independent-particle optics (10 atoms, 128 k-points, 83 bands, k·p interpolation between the k-points): 28 s on 4 vCPUs (AMD EPYC).", "r²SCAN single point with independent-particle optics (10 atoms, 128 k-points, 1 k-point for the optics, 15 empty bands): 9 s on 4 vCPUs (AMD EPYC).", "Together these used 7.0 vCPU-minutes."]}}